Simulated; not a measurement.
{"formula": "NdCrGe3", "space_group": "P6_3/mmc", "property": "Raman spectrum", "method": {"name": "harmonic modes at Γ, from force constants by displacements in r²SCAN", "program": "Our DFT code, with our own scripts for the modes and their symmetries", "known_error": "In our tests on 8 metals, half of 23 measured Raman lines were met within 2.1%, but three were 13 to 15% off."}, "notes": ["Only a few kinds of bond are examined in naming a mode's motion, so it may also stretch others.", "The lines' areas aren't calculated.", "The magnetic order has less symmetry than the atoms, and the modes are averaged over its domains, so any splitting that it causes is left out.", "Scattering by magnons is left out.", "The k-points can move a metal's low modes far: in our tests a denser mesh raised one by half in one metal, and made a large imaginary one real in another.", "Our tests of these vibrations against measurement had no crystal with a partly filled 4f shell in the core.", "The remaining notes are on the crystal's structure and ground state.", "Nd is calculated as trivalent, with its 4f electrons held in the core, so their moment and levels are left out. Its PAW file is pslibrary's, regenerated with an added f projector that was set by agreement with VASP.", "r²SCAN puts the magnetic metals Cr, Fe and Co too low in energy beside many of their compounds, so one that has been made can seem unstable, most of all where that element is among its competing phases.", "r²SCAN can give a metal moments that are too large, or that the real one lacks, and can choose the wrong order."], "caution": "Some of these results are doubtful; see the notes after them.", "structure": {"cell": {"a": 6.15, "c": 5.884}, "sites": [["Nd", "2c", "1/3", "2/3", 0.25], ["Cr", "2a", 0, 0, 0], ["Ge", "6h", 0.8045, 0.609, 0.25]], "relaxed_in": "r²SCAN", "starting_structure": "a measured one from the Crystallography Open Database"}, "values": {"lines_allowed_by_symmetry": 5, "strongest_line_cm-1": null, "strongest_line_percent_of_area": null, "strongest_line_efficiency_1e-9_per_cm_per_sr": null, "total_efficiency_1e-9_per_cm_per_sr": null, "lines": [{"frequency_cm-1": 58, "symmetry": "E2g", "kinetic_energy_and_motion": "Nd 74%, Ge 26%"}, {"frequency_cm-1": 127, "symmetry": "E1g", "kinetic_energy_and_motion": "Ge 100%"}, {"frequency_cm-1": 157, "symmetry": "E2g", "kinetic_energy_and_motion": "Ge 85%"}, {"frequency_cm-1": 216, "symmetry": "E2g", "kinetic_energy_and_motion": "Ge 89%; stretches Ge–Ge"}, {"frequency_cm-1": 256, "symmetry": "A1g", "kinetic_energy_and_motion": "Ge 100%; stretches Ge–Ge"}], "optical_modes_by_where_symmetry_allows_them": {"Raman": "A1g + E1g + 3E2g", "infrared": "2A2u + 3E1u", "neither Raman nor infrared": "A2g + 2B1g + B1u + 2B2u + 2E2u"}}, "ground_state": {"method": "r²SCAN", "program": "our DFT code", "energy_above_hull_meV_per_atom": 50, "magnetic_order_without_4f_moments": "antiferromagnetic"}, "notes_on_the_results": {"notes": ["In r²SCAN the crystal has no gap, so any laser would be in resonance.", "A separate calculation of its harmonic spectrum, by frozen waves, found no imaginary mode at its own wavevectors."]}, "run_times": {"this_property": ["Our DFT code, r²SCAN finite-difference Γ-point phonons with their ground state (20 atoms, 320 k-points, spin-polarised): 46 min on 16 vCPUs (Intel Xeon)."]}}